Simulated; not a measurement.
{"series": "Co(tmeda)(C2H5)Cl* + H* → Co(tmeda)Cl* + C2H6* (tmeda is tetramethylethylenediamine, C6H16N2), on the clean faces of conductors", "what_changes": "the face", "about": "These values are gathered from the members' own records, and the series may have further members that aren't given here. A pair of members is compared in the methods that have both. The methods disagree on it if two put it in opposite orders, each by more than any stated margin, and it's otherwise too close to tell if one is within that margin. Signs are counted likewise. A percentage is null where the mean size is within the margin. Agreement between methods doesn't show that they're right.", "quantities": [{"quantity": "the reaction's energy, in eV", "methods_and_checks": ["Plane-wave PAW DFT. rev-vdW-DF2 made the structures and vibrations, from starts that learned potentials proposed, and r²SCAN+rVV10, optB88-vdW and RPBE are single points on those structures. optB88-vdW is close kin to rev-vdW-DF2, so their agreement shows little, and RPBE has no dispersion, so it binds large fragments too weakly. A star marks what is adsorbed. Each fragment is alone in its cell on a clean face, where a film that grows is crowded and rough. Energies are electronic, with no zero-point energy unless they say so. Against 9 binding energies of H, O and small molecules on Ru, Rh and Ir, derived from measurements, the mean absolute error was 0.33 eV (29% of the mean size) in rev-vdW-DF2, 0.49 (43%) in r²SCAN+rVV10, 0.33 (29%) in optB88-vdW and 0.29 (25%) in RPBE. In rev-vdW-DF2, all of them were too strong. RPBE's error is mostly that of NH₃ and two alkanes, which it binds too weakly or not at all. In rev-vdW-DF2, 7 differences between them of over 0.2 eV (0.61 on average) were 25% off, and 100% had the right sign. So rev-vdW-DF2 missed our pass mark (0.2 eV and 25%, with differences under 50% off and 85% right in sign). Trends between faces are barely tested. No measured case had a halogen, a precursor or a large ligand, or was on Mo or a compound. In all 26 whole reactions that were checked against tabulated enthalpies (of metal halides, carbonyls and RuO₄), all four methods put the way from the gaseous precursor to the film too far uphill, by a mean 1.6 to 1.9 eV a molecule (47% to 57% of the mean size). Their spread doesn't show this error, and how it's shared among the steps is unknown."], "members": [{"member": "Co(0001)", "note": "Co(tmeda)Cl* has a pose 0.29 eV lower in rev-vdW-DF2 that counts as broken, though its Co–Cl distance is only 2.90 Å, so its energy depends on where a bond is taken to end.", "rev-vdW-DF2": -0.76, "r²SCAN+rVV10": -0.6, "optB88-vdW": -0.87, "RPBE": -1.51}, {"member": "CoAl(110)", "note": "Co(tmeda)(C2H5)Cl* has a moment, but r²SCAN+rVV10 would make the whole slab a magnet. So that method ran without spin, and its energy includes rev-vdW-DF2's change with spin, of -0.07 eV. Co(tmeda)(C2H5)Cl* had the program's warning on its electronic state: unconfirmed state. Co(tmeda)Cl* has a moment, but r²SCAN+rVV10 would make the whole slab a magnet. So that method ran without spin, and its energy includes rev-vdW-DF2's change with spin, of -0.22 eV.", "rev-vdW-DF2": -0.67, "optB88-vdW": -0.9, "RPBE": -1.4}]}, {"quantity": "the barrier, as the rise from the reactants to the highest of them, the top and the products, in eV", "methods_and_checks": ["Plane-wave PAW DFT. rev-vdW-DF2 made the structures and vibrations, from starts that learned potentials proposed, and r²SCAN+rVV10, optB88-vdW and RPBE are single points on those structures. optB88-vdW is close kin to rev-vdW-DF2, so their agreement shows little, and RPBE has no dispersion, so it binds large fragments too weakly. A star marks what is adsorbed. Each fragment is alone in its cell on a clean face, where a film that grows is crowded and rough. Energies are electronic, with no zero-point energy unless they say so. Against 15 barriers of small molecules on Ru, Rh, Ir and NiAl, derived from measurements (three are those of functionals that match molecular beams, one of them RPBE), the mean absolute error was 0.41 eV (46% of the mean size) in rev-vdW-DF2, 0.50 (55%) in r²SCAN+rVV10, 0.35 (39%) in optB88-vdW and 0.16 (18%) in RPBE. On average rev-vdW-DF2 put the 7 from the gas 0.56 eV (77%) too low, the 5 splittings on the surface 0.29 eV (31%) too low and the 3 recombinations 0.28 eV (22%) too high. In rev-vdW-DF2, 29 differences between them of over 0.2 eV (0.87 on average) were 58% off, and 86% had the right sign. So rev-vdW-DF2 missed our pass mark (0.2 eV and 25%, with differences under 50% off and 85% right in sign). RPBE met it. Trends between faces are barely tested. No measured case had a halogen, a precursor or a large ligand, or was on Mo or a silicide. In all 26 whole reactions that were checked against tabulated enthalpies (of metal halides, carbonyls and RuO₄), all four methods put the way from the gaseous precursor to the film too far uphill, by a mean 1.6 to 1.9 eV a molecule (47% to 57% of the mean size). Their spread doesn't show this error, and how it's shared among the steps is unknown."], "members": [{"member": "Co(0001)", "note": "Further bonds part past its top. Co(tmeda)Cl* has a pose 0.29 eV lower in rev-vdW-DF2 that counts as broken, though its Co–Cl distance is only 2.90 Å, so its energy depends on where a bond is taken to end. The top changes the cell's moment by -0.5 μB in rev-vdW-DF2, but by +2.1 in r²SCAN+rVV10, so their magnetic states may differ. ", "rev-vdW-DF2": 1.24, "r²SCAN+rVV10": 1.59, "optB88-vdW": 1.18, "RPBE": 0.93}, {"member": "CoAl(110)", "note": "Co(tmeda)(C2H5)Cl* has a moment, but r²SCAN+rVV10 would make the whole slab a magnet. So that method ran without spin, and its energy includes rev-vdW-DF2's change with spin, of -0.07 eV. Co(tmeda)(C2H5)Cl* had the program's warning on its electronic state: unconfirmed state. Co(tmeda)Cl* has a moment, but r²SCAN+rVV10 would make the whole slab a magnet. So that method ran without spin, and its energy includes rev-vdW-DF2's change with spin, of -0.22 eV. The top had the program's warning on its electronic state: unconfirmed nonmagnetic state.", "rev-vdW-DF2": 1.14, "r²SCAN+rVV10": 1.2, "optB88-vdW": 1.01, "RPBE": 1.14}], "agreement": {"margin": 0.05, "all methods but RPBE": {"on_each_member's_sign": {"agree": 2, "disagree": 0}, "on_each_pair's_order": {"agree": 1, "disagree": 0}}, "all methods": {"on_each_member's_sign": {"agree": 2, "disagree": 0}, "on_each_pair's_order": {"agree": 0, "disagree": 1}}, "r²SCAN+rVV10 against rev-vdW-DF2": {"on_each_member's_sign": {"agree": 2, "disagree": 0}, "on_each_pair's_order": {"agree": 1, "disagree": 0}, "mean_difference": 0.205, "mean_absolute_difference_as_percent_of_the_mean_size": 17.2, "mean_absolute_difference_in_changes_between_members_as_percent_of_their_mean_size": 290.0}, "optB88-vdW against rev-vdW-DF2": {"on_each_member's_sign": {"agree": 2, "disagree": 0}, "on_each_pair's_order": {"agree": 1, "disagree": 0}, "mean_difference": -0.095, "mean_absolute_difference_as_percent_of_the_mean_size": 8.0, "mean_absolute_difference_in_changes_between_members_as_percent_of_their_mean_size": 70.0}, "RPBE against rev-vdW-DF2": {"on_each_member's_sign": {"agree": 2, "disagree": 0}, "on_each_pair's_order": {"agree": 0, "disagree": 1}, "mean_difference": -0.155, "mean_absolute_difference_as_percent_of_the_mean_size": 13.0, "mean_absolute_difference_in_changes_between_members_as_percent_of_their_mean_size": 310.0}}}]}